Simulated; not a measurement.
{"formula": "La4Ni3O10", "space_group": "Cmce", "property": "sound speeds, the Debye temperature, and rough estimates of the thermal conductivity", "method": {"name": "Christoffel's equation for sound, starting from the crystal as relaxed in r²SCAN", "program": "dft", "in_general": "The elastic constants, from strained cells in the ground state's own method, give the speeds and the Debye temperature. Cahill's model gives the conductivity of a glass, and Slack's formula a rough one for the crystal, with no scattering calculated and the anharmonicity guessed from Poisson's ratio. In our test on 51 measured crystals, with r²SCAN's elastic constants, Slack's was typically off by a factor of 2.6, either way. The ground state's own program gives the stresses. Our own scripts fit the elastic constants to them, and apply the published formulas.", "caveats": ["The ground state's runs didn't search the filling of the open d or f shell, so a state of lower energy, perhaps with a gap, may have been missed."]}, "structure": {"cell": {"a": 5.407, "b": 27.871, "c": 5.498}, "sites": [["La", "8f", 0, 0.0677, 0.4984], ["La", "8f", 0, 0.1987, 0.4898], ["Ni", "4a", 0, 0, 0], ["Ni", "8f", 0, 0.1386, 0.998], ["O", "8e", 0.25, 0.0099, 0.25], ["O", "8e", 0.25, 0.1322, 0.25], ["O", "8e", 0.25, 0.3536, 0.25], ["O", "8f", 0, 0.0675, 0.9372], ["O", "8f", 0, 0.2162, 0.0409]], "relaxed_in": "r²SCAN", "starting_structure": "a measured one from the Crystallography Open Database"}, "values": {"longitudinal_sound_speed_of_a_polycrystal_in_km/s": null, "shear_sound_speed_of_a_polycrystal_in_km/s": null, "Debye_mean_of_the_sound_speeds_in_km/s": null, "highest_sound_speed_in_any_direction_in_km/s": null, "lowest_sound_speed_in_any_direction_in_km/s": null, "acoustic_impedance_of_a_polycrystal_in_MRayl": null, "Debye_temperature_from_the_elastic_constants_in_K": null, "least_lattice_thermal_conductivity_at_300_K_by_Cahill's_model_in_W/(m_K)": null, "lattice_thermal_conductivity_at_300_K_by_Slack's_formula_in_W/(m_K)": null}, "notes_on_the_results": {"notes": ["Sound, from the elastic constants by the DFT code's r²SCAN: not settled. A strained cell lies 1.5 meV per atom lower than it would if its stress were linear in the strain, so the stresses give no reliable elastic constants. That can happen where a strain lets an open shell's orbitals or spins settle into another state, or where the crystal is near an instability."]}, "run_times": {"this_calculation": ["r²SCAN relaxation in a fixed cell for the elastic constants, 7 runs (34 atoms, 9×9×9 k-mesh, spin-polarised): from 16 min (6 steps) to 93 min (9 steps) on 16 vCPUs, summing to 7.4 h.", "r²SCAN single point for the elastic constants (34 atoms, 9×9×9 k-mesh, spin-polarised): 6.6 min on 16 vCPUs (Intel Xeon).", "Together these used 120 vCPU-hours."]}}